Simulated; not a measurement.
{"formula": "PdAu5Sn8", "space_group": "I-4", "property": "orbital make-up of the electronic states", "method": {"name": "r²SCAN, with Löwdin's projections of the states", "program": "our DFT code", "known_error": "In our tests on 61 crystals, our DFT code and VASP agreed within 0.05 eV on a centre and 1 point on a share nine times in ten, but another choice of orbitals often changes a share by 10 to 60% of itself, and typically moves a centre by 0.1 eV, or by 0.3 for an early metal's d and 0.7 for a metal's p."}, "notes": ["Our DFT code projects the states on free atoms' orbitals, made orthogonal by Löwdin's method, and our own script averages over energy, so counts and shares are approximate.", "A shell's centre is the mean energy of the middle 80% of its filled states, over all its element's atoms, and its marks are the means around their 10% and 90% points. Its count includes its share of the bonds, so a formally empty shell has one too.", "Energies are from the Fermi level, and states are counted down to −12 eV, or −17 for Sn 5s and Sn 5p. A shell may have gaps between its marks, so its centre is a mean and needn't be a level. Weight in a distant band can pull a mark far out, and the centre too.", "Densities of states are of both spins, and are converged to about 5%, except beside narrow peaks and in dips. Those at the Fermi level are averaged over about 0.1 eV, so beside a steep edge they take in its tail.", "The rest of the states lies in shells that aren't named, such as most elements' outer s, or in no orbital, as between the atoms. Most metals' empty p shells aren't projected on, so their neighbours' counts and shares take in part of that weight.", "These states are calculated without spin–orbit coupling, which would split Au 5d and Sn 5p."], "values": {"filled_shells": {"Pd 4d": {"electrons_per_atom": 9.3, "centre_eV": -3.21, "lower_mark_eV": -4.6, "upper_mark_eV": -1.9}, "Au 5d": {"electrons_per_atom": 9.6, "centre_eV": -4.85, "lower_mark_eV": -6.0, "upper_mark_eV": -3.5}, "Sn 5s": {"electrons_per_atom": 1.7, "centre_eV": -6.77, "lower_mark_eV": -9.7, "upper_mark_eV": -1.5}, "Sn 5p": {"electrons_per_atom": 2.4, "centre_eV": -3.54, "lower_mark_eV": -7.5, "upper_mark_eV": -0.5}}, "states_at_the_fermi_level_per_eV_per_atom": 0.38, "mean_states_per_eV_per_atom_in_ranges_from_the_fermi_level": {"−1.5 to 0 eV": 0.43, "−0.3 to 0 eV": 0.39, "0 to 0.3 eV": 0.39, "0 to 1.5 eV": 0.42}, "shares_at_the_fermi_level_percent": {"Sn 5p": 61, "Sn 5s": 15, "Au 5d": 7, "Pd 4d": 4, "the rest": 12}, "states_at_the_fermi_level_per_eV_per_atom_of_its_element": {"Pd 4d": 0.21, "Au 5d": 0.079, "Sn 5s": 0.097, "Sn 5p": 0.41}}, "structure": {"cell": {"a": 8.74, "c": 8.43}, "sites": [["Pd", "2a", 0, 0, 0], ["Au", "2c", 0, 0.5, 0.25], ["Au", "8g", 0.1342, 0.2657, 0.5927], ["Sn", "8g", 0.0328, 0.184, 0.284], ["Sn", "8g", 0.087, 0.3141, 0.9216]], "relaxed_in": "r²SCAN", "starting_structure": "a calculated one from the Alexandria database"}, "ground_state": {"method": "r²SCAN", "program": "our DFT code", "energy_above_hull_meV_per_atom": 142, "magnetic_order": "none"}, "notes_on_the_results": {"notes": ["Within 1.5 eV of the Fermi level the density of states, per eV and atom and averaged over about 0.1 eV, is highest (0.50) at +1.15 eV. Within 1.5 eV of the Fermi level it is lowest (0.35) at the lower end of that range."]}, "run_times": {"this_property": ["Our DFT code, r²SCAN single point with density of states (14 atoms, 6×6×6 k-mesh, 11×11×11 k-mesh for the density of states): 2.9 min on 16 vCPUs (Intel Xeon)."]}}